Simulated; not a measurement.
{"formula": "Li4Ba2InSb3", "space_group": "P-4m2", "property": "magnetic ground state among collinear orders", "method": {"name": "r²SCAN+rVV10", "program": "dft", "known_error": "On metals with no moment on V to Ni or in an f shell in our tests, it told rightly whether a magnet has a net moment or is an antiferromagnet in 4 of 7, gave moments to 7 of 18 that have no magnetic order, and made weak magnets' moments several times too large. Its competing phases and elements may have used any of our builds. Put on one zero, their energies agreed within 0.13 meV per atom in nine of ten, but about one magnetic run in fifty ended in another state."}, "notes": ["The moments are spins alone, and a site's is that within a sphere whose radius is about 0.4 of its atom's shortest bond.", "A label such as Sb1 counts that element's sites, in the structure's order.", "The values with spin–orbit coupling rest on a further run, with no atom moved and the spins started along c. All the others leave it out.", "The polarisation is averaged over about 0.1 eV."], "caution": "Some of these results are doubtful; see the notes after them.", "values": {"magnetic_order": "ferromagnetic", "kind_of_order_is_decided_in_this_method": false, "net_moment_μB_per_formula_unit": 0.83, "magnetisation_T": 0.037, "site_moments_μB": {"Ba": 0.03, "In": 0.13, "Sb1": 0.03}, "spin_polarisation_at_fermi_level_percent": 25, "with_spin_orbit": {"sizes_of_spin_moments_μB": {"In": 0.15}, "net_spin_moment_μB_per_formula_unit": 0.99}, "without_it_on_the_same_k_points": {"sizes_of_spin_moments_μB": {"In": 0.15}, "net_spin_moment_μB_per_formula_unit": 1.0}, "list_of_orders": [{"order": "parallel spins", "energy_meV_per_magnetic_atom": 0}, {"order": "no moments", "energy_meV_per_magnetic_atom": 32}]}, "structure": {"cell": {"a": 4.761, "c": 11.66}, "sites": [["Li", "1a", 0, 0, 0], ["Li", "1b", 0.5, 0.5, 0], ["Li", "2g", 0, 0.5, 0.3635], ["Ba", "2g", 0, 0.5, 0.7652], ["In", "1c", 0.5, 0.5, 0.5], ["Sb", "1d", 0, 0, 0.5], ["Sb", "2g", 0, 0.5, 0.1324]], "relaxed_in": "r²SCAN+rVV10", "starting_structure": "a calculated one from the Alexandria database"}, "ground_state": {"method": "r²SCAN+rVV10", "program": "dft", "energy_above_hull_meV_per_atom": 71}, "notes_on_the_results": {"notes": ["By their coarse meshes of k-points, the list's energies can be several meV off.", "The magnetic order is undecided, since no order with opposed spins was tried. The values are for parallel spins. DFT often gives a metal weak moments that the real one lacks, so this one's may not be real.", "This is the lowest state found from two collinear starts. The list's distances and energies, per In, are from rougher runs with fewer k-points, on the structure relaxed from parallel spins. With the two compared states relaxed and with the full k-points, the best other state lies 27 meV per In higher. Most of the moment lies outside the spheres of the atoms that count as magnetic, so these energies aren't couplings between those atoms' spins."]}}